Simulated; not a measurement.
{"material": "amorphous SiO₂/largely crystalline HfO₂ with an oxide layer of 75% Dy and 25% Sr", "family": "dipole layers between amorphous silica and largely crystalline hafnia", "design": {"dopant": "Dy", "codopant": "Sr", "share": 25}, "added_cations_1e14_per_cm2": {"Dy": 5.44, "Sr": 1.81}, "method": "Learned potentials made this structure. NEP89 quenched the two films, and PET-MAD relaxed them, and then, with every mass set to 25 u, melted the middle of the stack at 5000 K, held it at 3200 K for 4.5 ps, cooled it to 1400 K in 9 ps and then to 100 K, and relaxed it. r²SCAN in our DFT code at 500 eV (PAW, Γ point, dipole correction) then relaxed it for up to 12 steps, towards 0.12 eV/Å. Atoms tagged 0 stayed where the potentials put them, and those tagged 2 moved as one body. The undoped stacks' and crystalline oxides' values were calculated beforehand in our DFT code, with the same PAW files. A threshold shift is the vacuum step of a blank, which is the same stack with a layer of HfO₂, less this stack's. The learned potential is poor for open 4f shells, so it melted Y in place of Dy, and only the DFT relaxation tells the two apart. There Dy is trivalent, with its 4f electrons held in the core, so their levels are left out of the gap.", "check_against_measurements": "This method missed its check: for six elements, differences between mean shifts were 0.32 V off, where 0.25 was allowed and predicting no change gives 0.44. That supports a large change's direction, and not its size. The other quantities are unchecked. Measured with Dy alone, in other stacks: about −0.25 V from a 1 nm cap, of which an unknown share reached the interface (Van Elshocht et al., Journal of Vacuum Science and Technology B 27, 209, 2009). Measured with Sr alone, in other stacks: the most negative of five caps of unknown dose (Kirsch et al., Applied Physics Letters, 2008), whose shifts were 0.25 to 0.6 V in size (Sivasubramani et al., VLSI Symposium 2007).", "limits": "There is no silicon channel, gate metal or fixed charge, and the layer was put at the interface by hand. The potentials have no explicit long-range electrostatics. PET-MAD's energies favour large dipoles more than r²SCAN's do, so it probably exaggerates differences between layers. The slab's free faces can set its gap. The melt's height is fixed by an assumed volume for each oxide, which the added thickness mostly repeats.", "note": "This is one small glass. Its step scatters from glass to glass by 0.6 to 1.2 V, depending on the layer, so only the mean of many is a prediction. A state's shares are as our DFT code divides it among the atoms, and another division would give other shares.", "caution": "Some of these results are doubtful; see the notes after them.", "zero_of_the_shifts": "The blank only adds HfO₂ to HfO₂, which should shift nothing, yet its vacuum step lies 0.26 ± 0.05 V from that of the stack with no layer, for an unknown cause. So the zero of these shifts is unsure by about that much, and those from the blank were mostly more negative than the measured ones.", "threshold_shift_of_all_cells_V": {"mean": -0.654, "standard_error": 0.077, "cells": 128, "mean_from_the_stack_with_no_layer": -0.39}, "r2SCAN": {"vacuum_step_hafnia_less_silica_eV": -0.421, "slab_gap_eV": 4.059, "highest_filled_state_shares": {"Si": 0.0, "O": 0.94, "Hf": 0.04, "Sr": 0.01, "Dy": 0.01}, "lowest_empty_state_shares": {"Si": 0.09, "O": 0.61, "Hf": 0.07, "Sr": 0.02, "Dy": 0.21}, "threshold_shift_V": -1.107, "largest_force_left_eV_per_angstrom": 0.26, "dopants": {"Dy": {"effective_coordination_number": 4.96, "oxygen_bond_angstrom": 2.246, "share_of_its_oxygens_on_Si": 0.58, "share_of_its_oxygens_on_Hf": 0.46}, "Sr": {"effective_coordination_number": 5.0, "oxygen_bond_angstrom": 2.52, "share_of_its_oxygens_on_Si": 0.5, "share_of_its_oxygens_on_Hf": 0.5}}, "Si_O_Si_bridges": 40, "oxygens_on_one_Si": 16, "O_O_bonds": 0}, "structure_from_the_learned_potentials": {"cell_angstrom": [10.5, 10.5, 29.0], "elements": "Si O O O O O O O O O Si O Si O O Si Si Si O O O O Si O O O O O Si O O Si O O O Si Si O O O O O O O O Si O Si O O Si Si Si O Si Si Si Si O O Si O O Si O O O Si O O Si O O O Hf Hf Hf O O Hf Hf O O O O Hf O O O Hf O O Hf O O O Hf O O Hf Hf Hf O Hf O O O O Hf O Hf O O O Hf Hf O O O O Hf O Hf O Hf O O O O Hf O O O O O O O Hf O O O O Hf Hf Sr O Dy O Sr O Dy O Dy Dy Dy O O O O Dy O O O", "tags": "1011111110001011000010010010010011111100010010001011111110001100110001112112111111112222111212121212212112212222211121222121221212221121112112221111111111111111111", "positions_angstrom": [[8.982, 5.412, 10.751], [1.604, 3.578, 8.531], [9.564, 0.868, 12.184], [4.744, 9.487, 13.636], [0.428, 7.126, 14.083], [8.403, 9.867, 9.961], [3.731, 6.928, 10.213], [5.456, 4.882, 10.463], [2.854, 9.589, 9.956], [5.848, 6.997, 8.894], [1.526, 3.075, 6.998], [8.261, 9.441, 5.267], [9.578, 0.373, 10.655], [1.726, 1.472, 6.933], [1.865, 9.299, 14.319], [1.933, 7.826, 13.709], [8.939, 3.014, 5.913], [4.393, 4.19, 6.94], [9.164, 0.213, 7.39], [5.529, 4.785, 5.882], [5.163, 10.072, 10.88], [5.599, 0.946, 6.096], [9.341, 0.075, 5.773], [3.13, 6.877, 14.212], [7.541, 5.536, 7.452], [2.897, 3.779, 6.335], [7.632, 2.614, 13.987], [0.413, 10.182, 5.511], [8.28, 0.438, 8.711], [9.708, 6.286, 11.932], [4.138, 5.215, 8.173], [7.196, 8.347, 5.899], [3.316, 0.802, 12.37], [8.041, 4.325, 11.544], [0.447, 10.125, 10.249], [2.555, 3.702, 16.812], [1.426, 9.206, 9.352], [9.115, 4.981, 14.195], [1.435, 9.415, 7.751], [3.192, 10.084, 5.862], [8.231, 4.339, 5.21], [0.852, 4.555, 13.16], [5.116, 2.912, 7.636], [6.744, 0.899, 8.426], [8.362, 6.452, 9.668], [7.1, 5.345, 5.892], [7.702, 2.66, 6.937], [7.386, 6.855, 8.395], [3.778, 1.561, 9.952], [7.171, 6.848, 5.212], [1.164, 3.952, 10.034], [4.787, 5.929, 9.486], [4.8, 0.022, 12.42], [9.172, 1.564, 9.582], [4.154, 10.468, 9.65], [10.28, 5.775, 13.414], [2.191, 6.854, 10.655], [1.708, 10.411, 6.494], [7.702, 8.119, 7.429], [9.097, 1.572, 5.122], [6.711, 1.281, 14.342], [7.568, 0.0, 14.838], [4.488, 10.1, 8.092], [6.295, 1.896, 7.234], [1.199, 7.622, 9.613], [1.964, 7.594, 12.075], [5.653, 8.899, 5.917], [4.717, 10.113, 6.482], [10.487, 3.394, 6.424], [1.546, 2.63, 10.972], [3.073, 2.089, 11.356], [1.915, 5.254, 10.618], [4.662, 5.903, 23.878], [1.144, 5.796, 20.099], [5.125, 5.993, 18.341], [6.101, 9.406, 22.352], [10.264, 2.332, 18.658], [5.357, 6.02, 16.413], [2.24, 4.976, 15.931], [7.756, 0.638, 19.788], [2.466, 7.674, 19.704], [5.953, 1.164, 12.821], [6.332, 2.391, 20.201], [8.975, 7.68, 17.986], [2.221, 5.905, 23.827], [0.851, 2.405, 22.346], [9.913, 9.405, 23.878], [4.986, 0.656, 22.06], [2.79, 2.414, 15.88], [7.569, 8.957, 16.417], [9.079, 0.788, 18.23], [10.235, 7.655, 22.064], [5.071, 9.41, 18.494], [4.988, 7.654, 22.065], [6.366, 5.952, 20.082], [10.237, 4.156, 22.062], [10.285, 9.435, 18.296], [2.221, 2.405, 23.82], [5.321, 9.3, 16.355], [8.767, 4.154, 23.455], [6.104, 2.405, 22.356], [7.779, 4.182, 19.708], [9.913, 5.904, 23.878], [7.792, 7.643, 19.73], [3.871, 0.636, 17.949], [4.987, 4.154, 22.064], [2.262, 0.653, 21.864], [8.867, 2.444, 20.123], [0.852, 5.906, 22.352], [2.221, 9.409, 23.825], [3.514, 4.152, 23.452], [7.472, 2.408, 23.834], [7.515, 4.15, 21.871], [6.356, 9.407, 20.212], [5.17, 2.319, 18.54], [2.523, 4.122, 19.797], [7.514, 0.66, 21.871], [9.548, 9.496, 16.386], [7.514, 7.655, 21.87], [4.662, 9.404, 23.876], [3.515, 0.653, 23.45], [3.827, 3.959, 17.886], [6.101, 5.904, 22.354], [6.37, 4.046, 18.191], [3.516, 7.653, 23.454], [7.471, 9.408, 23.825], [1.087, 0.662, 18.207], [2.264, 4.156, 21.866], [1.116, 9.432, 20.204], [8.766, 7.654, 23.454], [9.915, 2.403, 23.875], [10.235, 0.654, 22.06], [8.906, 9.394, 19.867], [6.513, 7.866, 18.141], [4.662, 2.402, 23.878], [1.096, 2.41, 20.232], [3.612, 9.458, 19.948], [2.442, 0.601, 19.704], [7.472, 5.906, 23.827], [1.135, 7.821, 18.204], [3.631, 5.776, 19.803], [2.264, 7.654, 21.87], [0.852, 9.405, 22.35], [8.767, 0.654, 23.455], [9.86, 9.554, 14.057], [10.087, 4.321, 10.168], [5.212, 7.408, 14.768], [5.314, 5.119, 13.782], [7.152, 4.589, 15.631], [3.658, 2.364, 19.904], [5.917, 3.826, 12.198], [8.88, 5.892, 19.886], [3.043, 4.67, 13.948], [3.805, 0.36, 15.582], [10.364, 5.954, 18.267], [5.534, 1.69, 15.386], [3.937, 7.679, 18.258], [7.43, 7.621, 15.114], [9.178, 3.992, 18.068], [9.412, 3.106, 12.786], [6.393, 0.641, 18.272], [3.741, 3.3, 12.189], [1.365, 3.716, 18.016]]}, "structure_after_r2SCAN": {"cell_angstrom": [10.5, 10.5, 29.0], "elements": "Si O O O O O O O O O Si O Si O O Si Si Si O O O O Si O O O O O Si O O Si O O O Si Si O O O O O O O O Si O Si O O Si Si Si O Si Si Si Si O O Si O O Si O O O Si O O Si O O O Hf Hf Hf O O Hf Hf O O O O Hf O O O Hf O O Hf O O O Hf O O Hf Hf Hf O Hf O O O O Hf O Hf O O O Hf Hf O O O O Hf O Hf O Hf O O O O Hf O O O O O O O Hf O O O O Hf Hf Sr O Dy O Sr O Dy O Dy Dy Dy O O O O Dy O O O", "tags": "1011111110001011000010010010010011111100010010001011111110001100110001112112111111112222111212121212212112212222211121222121221212221121112112221111111111111111111", "positions_angstrom": [[8.885, 5.286, 10.719], [1.604, 3.578, 8.531], [9.508, 0.585, 12.161], [4.463, 9.204, 13.305], [0.366, 6.788, 14.023], [8.372, 9.789, 9.889], [3.772, 6.75, 10.37], [5.606, 4.785, 10.328], [2.878, 9.334, 9.928], [5.848, 6.997, 8.894], [1.526, 3.075, 6.998], [8.261, 9.441, 5.267], [9.593, 0.198, 10.615], [1.726, 1.472, 6.933], [1.765, 8.99, 14.264], [1.778, 7.567, 13.558], [8.939, 3.014, 5.913], [4.393, 4.19, 6.94], [9.164, 0.213, 7.39], [5.529, 4.785, 5.882], [5.126, 10.168, 10.774], [5.599, 0.946, 6.096], [9.341, 0.075, 5.773], [3.017, 6.582, 13.808], [7.541, 5.536, 7.452], [2.897, 3.779, 6.335], [7.442, 2.349, 13.881], [0.413, 10.182, 5.511], [8.28, 0.438, 8.711], [9.47, 6.159, 11.986], [4.138, 5.215, 8.173], [7.196, 8.347, 5.899], [3.063, 0.638, 12.177], [8.092, 4.036, 11.459], [0.426, 9.881, 10.222], [2.295, 3.128, 16.238], [1.438, 9.021, 9.304], [9.098, 4.66, 14.23], [1.435, 9.415, 7.751], [3.192, 10.084, 5.862], [8.231, 4.339, 5.21], [0.634, 4.259, 12.872], [5.116, 2.912, 7.636], [6.744, 0.899, 8.426], [8.28, 6.417, 9.706], [7.1, 5.345, 5.892], [7.702, 2.66, 6.937], [7.386, 6.855, 8.395], [3.458, 1.398, 9.733], [7.171, 6.848, 5.212], [1.064, 3.909, 10.008], [4.838, 5.874, 9.486], [4.568, -0.094, 12.292], [9.226, 1.476, 9.623], [4.04, 10.378, 9.588], [10.16, 5.481, 13.35], [2.173, 6.722, 10.603], [1.708, 10.411, 6.494], [7.702, 8.119, 7.429], [9.097, 1.572, 5.122], [6.456, 1.098, 14.356], [7.279, -0.244, 14.646], [4.488, 10.1, 8.092], [6.295, 1.896, 7.234], [1.287, 7.404, 9.404], [1.666, 7.564, 11.906], [5.653, 8.899, 5.917], [4.717, 10.113, 6.482], [10.487, 3.394, 6.424], [1.328, 2.514, 10.882], [2.85, 1.919, 11.159], [1.907, 5.121, 10.682], [4.384, 5.257, 23.274], [0.869, 5.171, 19.51], [4.818, 5.278, 17.827], [5.823, 8.76, 21.748], [10.007, 1.691, 18.057], [5.151, 5.566, 15.93], [2.041, 4.456, 15.412], [7.509, 0.0, 19.208], [2.21, 7.02, 19.136], [5.571, 1.061, 12.916], [6.094, 1.702, 19.513], [8.807, 7.053, 17.446], [1.942, 5.259, 23.223], [0.572, 1.759, 21.743], [9.635, 8.759, 23.274], [4.708, 0.01, 21.457], [2.455, 1.817, 15.335], [7.359, 8.648, 16.064], [8.835, 0.145, 17.657], [9.957, 7.009, 21.46], [4.803, 8.751, 17.97], [4.709, 7.008, 21.461], [6.099, 5.351, 19.489], [9.958, 3.51, 21.458], [10.098, 8.772, 17.767], [1.942, 1.759, 23.216], [4.975, 8.739, 15.851], [8.488, 3.507, 22.852], [5.826, 1.759, 21.753], [7.539, 3.527, 19.127], [9.635, 5.258, 23.274], [7.562, 7.013, 19.146], [3.626, -0.015, 17.424], [4.708, 3.508, 21.46], [1.984, 0.006, 21.261], [8.642, 1.812, 19.54], [0.574, 5.26, 21.748], [1.942, 8.762, 23.221], [3.236, 3.506, 22.849], [7.193, 1.762, 23.23], [7.236, 3.504, 21.267], [6.094, 8.778, 19.654], [4.986, 1.649, 17.768], [2.273, 3.443, 19.218], [7.236, 0.014, 21.268], [9.344, 8.941, 15.855], [7.235, 7.008, 21.266], [4.383, 8.758, 23.272], [3.236, 0.007, 22.846], [3.593, 3.368, 17.276], [5.822, 5.258, 21.75], [6.126, 3.467, 17.632], [3.237, 7.007, 22.85], [7.193, 8.762, 23.221], [0.864, 0.034, 17.613], [1.986, 3.51, 21.262], [0.842, 8.787, 19.6], [8.488, 7.008, 22.85], [9.636, 1.757, 23.272], [9.957, 0.008, 21.456], [8.658, 8.76, 19.297], [6.356, 7.376, 17.551], [4.384, 1.756, 23.275], [0.846, 1.774, 19.629], [3.331, 8.822, 19.402], [2.216, -0.008, 19.118], [7.193, 5.26, 23.223], [0.94, 7.169, 17.599], [3.352, 5.106, 19.276], [1.986, 7.008, 21.266], [0.573, 8.759, 21.746], [8.489, 0.008, 22.851], [9.299, 8.893, 13.56], [10.046, 4.43, 9.941], [5.106, 7.067, 14.376], [5.209, 4.815, 13.412], [7.05, 4.256, 15.421], [3.43, 1.744, 19.227], [5.896, 3.52, 11.965], [8.618, 5.23, 19.275], [2.948, 4.447, 13.488], [3.368, -0.244, 15.18], [10.136, 5.307, 17.683], [5.389, 1.472, 15.536], [3.729, 7.012, 17.763], [7.28, 7.47, 14.559], [8.903, 3.341, 17.448], [9.341, 2.788, 12.808], [6.226, -0.119, 17.625], [3.693, 3.099, 11.827], [1.107, 3.115, 17.425]]}, "notes_on_the_results": {"known_limit": "Where our DFT code holds a lanthanide's 4f shell in the core, it uses pslibrary's PAW files with an added f projector. That projector was set by agreement with VASP, so a repeat in VASP isn't wholly independent. "}, "run_times": ["melt and quench of 2 cells with the learned potential PET-MAD, 64 runs (163 atoms): 3,008 to 5,317 s each on 4 vCPUs (AMD EPYC, Intel Xeon).", "r²SCAN relaxation in our DFT code, 128 runs (163 atoms): 132 to 800 s each on 16 vCPUs (AMD EPYC, Intel Xeon).", "HSE06 single point in our DFT code, 4 runs (163 atoms): 485 to 1,202 s each on 16 vCPUs (AMD EPYC, Intel Xeon)."]}